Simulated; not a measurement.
{"formula": "CuGeO3", "space_group": "Pmma", "property": "magnetic ordering temperature, exchange couplings and magnons", "method": {"name": "r²SCAN+U+rVV10 (U = 3 eV on Cu) fit to collinear orders' energies, with a classical Monte Carlo", "program": "The DFT code and UppASD 6.0.2", "known_error": "Our tests had too few crystals with such spins to give its error."}, "notes": ["The couplings are from the energies of collinear orders, with the relaxed crystal held. 19 runs were made, in cells of up to 40 atoms. The k-meshes have 24 to 54 points.", "Without a U, this fit gave KCuF₃ five times its measured temperature, so with spins on Cu its temperatures may be far too high.", "The Curie–Weiss temperature is much rougher than an ordering temperature, and can have the wrong sign where couplings compete.", "A coupling's neighbours are the number of such pairs that an atom of its first site has, on average.", "With the same couplings, quantum spins S would have mean-field and Curie–Weiss temperatures (S + 1)/S times as large as these classical ones.", "With a U the couplings and magnons may still be too strong. Classical spins order too low, which can hide that in the temperature.", "The remaining notes are on the crystal's structure and ground state.", "In our tests on ten oxides and oxychlorides of divalent Cu, the gap in r²SCAN with a U missed measured ones by 0.4 eV on average, and was from 1.0 too narrow to 0.4 too wide.", "r²SCAN+U+rVV10 can choose the wrong magnetic order, or give one to a crystal that really has none."], "caution": "Some of these results are doubtful; see the notes after them.", "structure": {"cell": {"a": 8.215, "b": 2.947, "c": 4.806}, "sites": [["Cu", "2a", 0, 0, 0], ["Ge", "2f", 0.25, 0.5, 0.437], ["O", "2e", 0.25, 0, 0.6448], ["O", "4j", 0.078, 0.5, 0.2247]], "relaxed_in": "r²SCAN+U+rVV10 (U = 3 eV on Cu)", "starting_structure": "a calculated one from the Materials Project"}, "values": {"neel_temperature_K": 14, "mean_field_temperature_K": 46, "curie_weiss_temperature_K": -68, "model_keeps_the_order": true, "magnon_bandwidth_meV": 22, "fastest_magnon_speed_km_per_s": 6.9, "mean_spins_with_what_they_induce_μB": {"Cu": 1.0}, "chief_couplings": [{"pair": "Cu–Cu", "distance_Å": 2.95, "neighbours": 2, "spins": "opposed", "J_meV": -6.68}, {"pair": "Cu–Cu", "distance_Å": 4.11, "neighbours": 2, "spins": "opposed", "J_meV": -0.75}, {"pair": "Cu–Cu", "distance_Å": 5.06, "neighbours": 4, "spins": "parallel", "J_meV": 0.02}, {"pair": "Cu–Cu", "distance_Å": 5.64, "neighbours": 4, "spins": "opposed", "J_meV": 0.04}, {"pair": "Cu–Cu", "distance_Å": 5.89, "neighbours": 2, "spins": "parallel", "J_meV": -1.73}, {"pair": "Cu–Cu", "distance_Å": 6.98, "neighbours": 8, "spins": "parallel", "J_meV": 0.06}]}, "measured": ["Measurements find no magnetic order, by magnetic susceptibility, on a single crystal (with a spin-Peierls singlet ground state; Chen et al., Nature Communications, 2021)."], "ground_state": {"method": "r²SCAN+U+rVV10", "program": "dft", "energy_above_hull_meV_per_atom": 43, "magnetic_order": "antiferromagnetic"}, "notes_on_the_results": {"notes": ["They are fitted to E = −Σ J e·e over pairs of unit vectors, so a positive J favours parallel spins. There are 9 couplings, out to 7.2 Å, which take in those of longer bonds. Of the couplings, 3 are too small to tell from none, and taken as none. The fit misses the energies by 0.02 meV per spin, where those energies span 15 meV per spin.", "All of one atom's couplings add up to: Cu +11.8 meV. In such a sum each counts as positive where it favours this order. In the model, parallel spins lie 15 meV per spin above this order, with the structure held.", "This order isn't quite stable in the model, but cooling it in UppASD finds nothing that is lower by a thousandth of its energy.", "In one direction its order has next to no stiffness, since its layers or chains are hardly coupled or since couplings cancel, and a lone layer or chain of such spins never quite orders. So the Monte Carlo's figure is only an estimate: the temperature at which the order spreads across the finite sample that was simulated, or across one of its layers. Whether and where the real crystal orders would depend on its anisotropy and on quantum fluctuations, which are left out.", "The magnons are from linear spin-wave theory without anisotropy. The long waves' speed in the slowest direction couldn't be settled.", "The remaining notes are on the crystal's structure and ground state.", "The crystal's relaxation began in space group Pmna with 20 atoms in the primitive cell, and ended within 0.03 Å of the higher symmetry of space group Pmma."]}, "run_times": {"this_property": ["r²SCAN+U+rVV10 single point, 3 runs (20 atoms, 54 k-points, spin-polarised): 21 to 27 s each on 4 vCPUs (AMD EPYC), summing to 69 s.", "r²SCAN+U+rVV10 single point, 16 runs (spin-polarised): from 12 s (40 atoms, 3×3×3 k-mesh) to 22 s (40 atoms, 24 k-points) on 16 vCPUs (AMD EPYC), summing to 4.4 min.", "UppASD, classical Heisenberg Monte Carlo temperature scan with the model's ground state and spin waves (4 spins and 44 couplings per cell, supercells of some thousands of spins): 43 s on 16 vCPUs (AMD EPYC).", "Together these used 87 vCPU-minutes."]}}